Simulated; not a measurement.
{"series": "Ions by the loss of NMe2 from Zr(NMe2)ₙ, in the gas", "what_changes": "the number of NMe2 ligands, n", "about": "These values are gathered from the members' own records, and the series may have further members that aren't given here. A pair of members is compared in the methods that have both. The methods disagree on it if two put it in opposite orders, each by more than any stated margin, and it's otherwise too close to tell if one is within that margin. Signs are counted likewise. A percentage is null where the mean size is within the margin. Agreement between methods doesn't show that they're right.", "quantities": [{"quantity": "the threshold at 0 K of dissociative attachment, with the electron on what is lost, in eV", "methods_and_checks": ["A threshold is the least energy that an electron has to bring for the parts at rest, with no barrier or resonance calculated, and a negative one means that the step gives out energy. Single points in PySCF, in a triple-zeta basis with diffuse functions (quadruple zeta for CCSD(T)), on ωB97X-D3(BJ) structures, with a shared spin–orbit shift and, unless the value is vertical, zero-point energy. A member may never have been made. Each ion has the lowest form that any start reached. Other isomers weren't searched for, and may lie lower. Thresholds of attachment aren't checked against measurements."], "members": [{"member": "e⁻ + Zr(NMe2) → Zr + NMe2⁻", "note": "The methods disagree on the spin of Zr(NMe2): the quartet is lower in r²SCAN-D4, by up to 0.06 eV. The relaxed Zr(NMe2) is taken as the doublet in every method. One determinant may give only part of the spin–orbit lowering of the free Zr, so thresholds that produce it may be too high.", "ωB97M-V": 2.96, "PBE0-D3(BJ)": 3.11, "r²SCAN-D4": 3.01, "B2GP-PLYP-D3(BJ)": 3.08, "CCSD(T)": 3.12}, {"member": "e⁻ + Zr(NMe2)2 → Zr(NMe2) + NMe2⁻", "note": "The methods disagree on the spin of Zr(NMe2)2: the triplet is lower in r²SCAN-D4, by up to 0.03 eV. The relaxed Zr(NMe2)2 is taken as the singlet in every method. The methods disagree on the spin of Zr(NMe2): the quartet is lower in r²SCAN-D4, by up to 0.06 eV. The relaxed Zr(NMe2) is taken as the doublet in every method. Its own record has more doubts.", "ωB97M-V": 3.29, "PBE0-D3(BJ)": 3.47, "r²SCAN-D4": 3.43, "B2GP-PLYP-D3(BJ)": 3.4, "CCSD(T)": 3.33}, {"member": "e⁻ + Zr(NMe2)3 → Zr(NMe2)2 + NMe2⁻", "note": "The methods disagree on the spin of Zr(NMe2)2: the triplet is lower in r²SCAN-D4, by up to 0.03 eV. The relaxed Zr(NMe2)2 is taken as the singlet in every method. In ωB97M-V, Zr(NMe2)2 is a mixture of spins (⟨S²⟩ is 0.52, against 0.00 for a pure singlet), and no energy is corrected for that.", "ωB97M-V": 3.38, "PBE0-D3(BJ)": 3.4, "r²SCAN-D4": 3.31, "B2GP-PLYP-D3(BJ)": 3.55}, {"member": "e⁻ + Zr(NMe2)4 → Zr(NMe2)3 + NMe2⁻", "ωB97M-V": 3.32, "PBE0-D3(BJ)": 3.24, "r²SCAN-D4": 3.11, "B2GP-PLYP-D3(BJ)": 3.41}], "agreement": {"margin": 0.05, "all methods": {"on_each_member's_sign": {"agree": 4, "disagree": 0}, "on_each_pair's_order": {"agree": 4, "disagree": 1, "too_close_to_tell": 1}}, "PBE0-D3(BJ) against ωB97M-V": {"on_each_member's_sign": {"agree": 4, "disagree": 0}, "on_each_pair's_order": {"agree": 4, "disagree": 1, "too_close_to_tell": 1}, "mean_difference": 0.0675, "mean_absolute_difference_as_percent_of_the_mean_size": 3.3, "mean_absolute_difference_in_changes_between_members_as_percent_of_their_mean_size": 70.5}, "r²SCAN-D4 against ωB97M-V": {"on_each_member's_sign": {"agree": 4, "disagree": 0}, "on_each_pair's_order": {"agree": 4, "disagree": 1, "too_close_to_tell": 1}, "mean_difference": -0.0225, "mean_absolute_difference_as_percent_of_the_mean_size": 3.6, "mean_absolute_difference_in_changes_between_members_as_percent_of_their_mean_size": 90.7}, "B2GP-PLYP-D3(BJ) against ωB97M-V": {"on_each_member's_sign": {"agree": 4, "disagree": 0}, "on_each_pair's_order": {"agree": 5, "disagree": 0, "too_close_to_tell": 1}, "mean_difference": 0.123, "mean_absolute_difference_as_percent_of_the_mean_size": 3.8, "mean_absolute_difference_in_changes_between_members_as_percent_of_their_mean_size": 19.4}, "CCSD(T) against ωB97M-V": {"on_each_member's_sign": {"agree": 2, "disagree": 0}, "on_each_pair's_order": {"agree": 1, "disagree": 0}, "mean_difference": 0.1, "mean_absolute_difference_as_percent_of_the_mean_size": 3.2, "mean_absolute_difference_in_changes_between_members_as_percent_of_their_mean_size": 36.4}}}, {"quantity": "the threshold at 0 K of dissociative ionisation, in eV", "methods_and_checks": ["A threshold is the least energy that an electron has to bring for the parts at rest, with no barrier or resonance calculated, and a negative one means that the step gives out energy. Single points in PySCF, in a triple-zeta basis with diffuse functions (quadruple zeta for CCSD(T)), on ωB97X-D3(BJ) structures, with a shared spin–orbit shift and, unless the value is vertical, zero-point energy. A member may never have been made. Each ion has the lowest form that any start reached. Other isomers weren't searched for, and may lie lower. The check that follows covers only the members that are marked as within it. On 16 measured thresholds of dissociative ionisation (of halomethanes, three hydrides and three carbonyls), ωB97M-V is off by a mean of 0.25 eV (2.1%), which passes the limit of 3% that was set beforehand, as do its trends."], "members": [{"member": "e⁻ + Zr(NMe2) → Zr⁺ + NMe2 + 2 e⁻", "note": "The methods disagree on the spin of Zr(NMe2): the quartet is lower in r²SCAN-D4, by up to 0.06 eV. The relaxed Zr(NMe2) is taken as the doublet in every method. One determinant may give only part of the spin–orbit lowering of the free Zr⁺, so thresholds that produce it may be too high.", "ωB97M-V": 9.98, "PBE0-D3(BJ)": 9.83, "r²SCAN-D4": 9.77, "B2GP-PLYP-D3(BJ)": 10.06, "CCSD(T)": 10.25}, {"member": "e⁻ + Zr(NMe2)2 → Zr(NMe2)⁺ (rearranged) + NMe2 + 2 e⁻", "note": "Zr(NMe2)⁺ has 1 new Zr–C contact at a bonding distance (2.59 Å) and 1 new Zr–H contact at a bonding distance (2.32 Å). So this value isn't comparable with an intact ion's. The methods disagree on the spin of Zr(NMe2)2: the triplet is lower in r²SCAN-D4, by up to 0.03 eV. The relaxed Zr(NMe2)2 is taken as the singlet in every method. In ωB97M-V, Zr(NMe2)2 is a mixture of spins (⟨S²⟩ is 0.52, against 0.00 for a pure singlet), and no energy is corrected for that.", "ωB97M-V": 9.49, "PBE0-D3(BJ)": 9.36, "r²SCAN-D4": 9.32, "B2GP-PLYP-D3(BJ)": 9.52, "CCSD(T)": 9.71}, {"member": "e⁻ + Zr(NMe2)3 → Zr(NMe2)2⁺ + NMe2 + 2 e⁻", "ωB97M-V": 9.33, "PBE0-D3(BJ)": 9.2, "r²SCAN-D4": 9.14, "B2GP-PLYP-D3(BJ)": 9.34}, {"member": "e⁻ + Zr(NMe2)4 → Zr(NMe2)3⁺ + NMe2 + 2 e⁻", "ωB97M-V": 8.96, "PBE0-D3(BJ)": 8.78, "r²SCAN-D4": 8.66, "B2GP-PLYP-D3(BJ)": 8.94}], "agreement": {"margin": 0.05, "all methods": {"on_each_member's_sign": {"agree": 4, "disagree": 0}, "on_each_pair's_order": {"agree": 6, "disagree": 0}}, "PBE0-D3(BJ) against ωB97M-V": {"on_each_member's_sign": {"agree": 4, "disagree": 0}, "on_each_pair's_order": {"agree": 6, "disagree": 0}, "mean_difference": -0.148, "mean_absolute_difference_as_percent_of_the_mean_size": 1.6, "mean_absolute_difference_in_changes_between_members_as_percent_of_their_mean_size": 5.3}, "r²SCAN-D4 against ωB97M-V": {"on_each_member's_sign": {"agree": 4, "disagree": 0}, "on_each_pair's_order": {"agree": 6, "disagree": 0}, "mean_difference": -0.218, "mean_absolute_difference_as_percent_of_the_mean_size": 2.3, "mean_absolute_difference_in_changes_between_members_as_percent_of_their_mean_size": 12.7}, "B2GP-PLYP-D3(BJ) against ωB97M-V": {"on_each_member's_sign": {"agree": 4, "disagree": 0}, "on_each_pair's_order": {"agree": 6, "disagree": 0}, "mean_difference": 0.025, "mean_absolute_difference_as_percent_of_the_mean_size": 0.4, "mean_absolute_difference_in_changes_between_members_as_percent_of_their_mean_size": 9.9}, "CCSD(T) against ωB97M-V": {"on_each_member's_sign": {"agree": 2, "disagree": 0}, "on_each_pair's_order": {"agree": 1, "disagree": 0}, "mean_difference": 0.245, "mean_absolute_difference_as_percent_of_the_mean_size": 2.5, "mean_absolute_difference_in_changes_between_members_as_percent_of_their_mean_size": 10.2}}}, {"quantity": "the threshold at 0 K of dissociative attachment, with the electron on what remains, in eV", "methods_and_checks": ["A threshold is the least energy that an electron has to bring for the parts at rest, with no barrier or resonance calculated, and a negative one means that the step gives out energy. Single points in PySCF, in a triple-zeta basis with diffuse functions (quadruple zeta for CCSD(T)), on ωB97X-D3(BJ) structures, with a shared spin–orbit shift and, unless the value is vertical, zero-point energy. A member may never have been made. Each ion has the lowest form that any start reached. Other isomers weren't searched for, and may lie lower. Thresholds of attachment aren't checked against measurements."], "members": [{"member": "e⁻ + Zr(NMe2) → Zr⁻ + NMe2", "note": "The methods disagree on the spin of Zr(NMe2): the quartet is lower in r²SCAN-D4, by up to 0.06 eV. The relaxed Zr(NMe2) is taken as the doublet in every method. One determinant may give only part of the spin–orbit lowering of the free Zr⁻, so thresholds that produce it may be too high.", "ωB97M-V": 3.13, "PBE0-D3(BJ)": 2.9, "r²SCAN-D4": 2.74, "B2GP-PLYP-D3(BJ)": 3.35, "CCSD(T)": 3.32}, {"member": "e⁻ + Zr(NMe2)2 → Zr(NMe2)⁻ + NMe2", "note": "The methods disagree on the spin of Zr(NMe2)2: the triplet is lower in r²SCAN-D4, by up to 0.03 eV. The relaxed Zr(NMe2)2 is taken as the singlet in every method. In ωB97M-V, Zr(NMe2)2 is a mixture of spins (⟨S²⟩ is 0.52, against 0.00 for a pure singlet), and no energy is corrected for that. Its own record has more doubts.", "ωB97M-V": 3.33, "PBE0-D3(BJ)": 3.3, "r²SCAN-D4": 3.25, "B2GP-PLYP-D3(BJ)": 3.53, "CCSD(T)": 3.42}, {"member": "e⁻ + Zr(NMe2)3 → Zr(NMe2)2⁻ + NMe2", "note": "In the reference determinant of B2GP-PLYP-D3(BJ), Zr(NMe2)2⁻ is a mixture of spins (⟨S²⟩ is 0.98, against 0.75 for a pure doublet), which makes B2GP-PLYP-D3(BJ) less sure.", "ωB97M-V": 3.49, "PBE0-D3(BJ)": 3.48, "r²SCAN-D4": 3.4, "B2GP-PLYP-D3(BJ)": 3.69}, {"member": "e⁻ + Zr(NMe2)4 → Zr(NMe2)3⁻ + NMe2", "ωB97M-V": 3.71, "PBE0-D3(BJ)": 3.56, "r²SCAN-D4": 3.45, "B2GP-PLYP-D3(BJ)": 3.67}], "agreement": {"margin": 0.05, "all methods": {"on_each_member's_sign": {"agree": 4, "disagree": 0}, "on_each_pair's_order": {"agree": 5, "disagree": 0, "too_close_to_tell": 1}}, "PBE0-D3(BJ) against ωB97M-V": {"on_each_member's_sign": {"agree": 4, "disagree": 0}, "on_each_pair's_order": {"agree": 6, "disagree": 0}, "mean_difference": -0.105, "mean_absolute_difference_as_percent_of_the_mean_size": 3.1, "mean_absolute_difference_in_changes_between_members_as_percent_of_their_mean_size": 41.1}, "r²SCAN-D4 against ωB97M-V": {"on_each_member's_sign": {"agree": 4, "disagree": 0}, "on_each_pair's_order": {"agree": 5, "disagree": 0, "too_close_to_tell": 1}, "mean_difference": -0.205, "mean_absolute_difference_as_percent_of_the_mean_size": 6.0, "mean_absolute_difference_in_changes_between_members_as_percent_of_their_mean_size": 57.9}, "B2GP-PLYP-D3(BJ) against ωB97M-V": {"on_each_member's_sign": {"agree": 4, "disagree": 0}, "on_each_pair's_order": {"agree": 5, "disagree": 0, "too_close_to_tell": 1}, "mean_difference": 0.145, "mean_absolute_difference_as_percent_of_the_mean_size": 4.8, "mean_absolute_difference_in_changes_between_members_as_percent_of_their_mean_size": 41.1}, "CCSD(T) against ωB97M-V": {"on_each_member's_sign": {"agree": 2, "disagree": 0}, "on_each_pair's_order": {"agree": 1, "disagree": 0}, "mean_difference": 0.14, "mean_absolute_difference_as_percent_of_the_mean_size": 4.3, "mean_absolute_difference_in_changes_between_members_as_percent_of_their_mean_size": 50.0}}}]}